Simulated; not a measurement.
{"series": "on α-cristobalite SiO₂(101) with 4.9 single silanols per nm²: TiL₄ binds at O–H and loses L as HL", "what_changes": "the ligand L", "about": "These values are gathered from the members' own records, and the series may have further members that aren't given here. A pair of members is compared in the methods that have both. The methods disagree on it if two put it in opposite orders, each by more than any stated margin, and it's otherwise too close to tell if one is within that margin. Signs are counted likewise. A percentage is null where the mean size is within the margin. Agreement between methods doesn't show that they're right.", "quantities": [{"quantity": "the barrier from the lowest earlier minimum on the surface to the saddle, in eV", "methods_and_checks": ["Plane-wave PAW DFT on slabs in VASP 6.6.1, with no zero-point terms. A learned potential proposed the structures, r²SCAN+rVV10 converged them, and any other method is a single point on those. This sort of step missed our check against measurements. Against 4 measured apparent activation energies, of silanes with silica's OH and of water with Al–CH₃, with zero-point terms added, r²SCAN+rVV10 was off by 0.27 eV on average (31% of their mean size), and too low in 2. On the same structures the error was 0.26 eV (30%) in HSE06-D3(BJ), 0.28 eV (33%) in rev-vdW-DF2, 0.48 eV (56%) in RPBE. Of 5 differences over 0.3 eV between those cases, r²SCAN+rVV10 had the right sign in 3, and was off by 0.45 eV (55%) on average. One reference was measured in supercritical CO₂, and one is our slope through two measured rates. No barrier of a metal precursor, or on a nitride, was checked. As a rough test of energies, one molecule's ligand exchanges in r²SCAN+rVV10 released this share of a whole cycle's measured heat, which includes the film's condensation: 72% for Al₂O₃. These checks, and any counts of repeated searches, are from calculations in our DFT code, another code. On our DFT code's structures for 81 cases, VASP's barriers and energies differed from that code's by a mean 0.016 eV in r²SCAN+rVV10 (1.4% of their mean size), by 0.009 eV or less in HSE06-D3(BJ) and RPBE (under 1%), and by 0.031 eV in rev-vdW-DF2 (3%). In the 38 quickest of 64 cases that were repeated whole, r²SCAN+rVV10's values differed by a median 0.013 eV (1%). But three of those searches ended with another path or site, and had values up to fourfold, or 1.5 eV, apart. RPBE has no dispersion term, so can put a state that dispersion binds, as it does a large adsorbed molecule, far too high. The methods' agreement is therefore also counted without it. A value “on a cluster” is a hybrid's on the slab, corrected to the named method on a cluster that is cut from it, and so isn't independent of that hybrid's."], "members": [{"member": "Br", "r²SCAN+rVV10": 0.66, "HSE06-D3(BJ)": 0.66, "rev-vdW-DF2": 0.6, "RPBE": 0.85, "ωB97M-V on a cluster": 0.75}, {"member": "F", "r²SCAN+rVV10": 0.76, "HSE06-D3(BJ)": 0.83, "rev-vdW-DF2": 0.7, "RPBE": 0.91, "ωB97M-V on a cluster": 0.9}, {"member": "I", "r²SCAN+rVV10": 0.72, "HSE06-D3(BJ)": 0.71, "rev-vdW-DF2": 0.64, "RPBE": 0.84, "ωB97M-V on a cluster": 0.78}, {"member": "NEtMe", "note": "Only a later part of the step has a saddle."}, {"member": "OEt (monomer)", "r²SCAN+rVV10": 0.19, "HSE06-D3(BJ)": 0.4, "rev-vdW-DF2": 0.3, "RPBE": 0.74, "ωB97M-V on a cluster": 0.28}, {"member": "OMe (monomer)", "r²SCAN+rVV10": 0.02, "HSE06-D3(BJ)": 0.03, "rev-vdW-DF2": 0.01, "RPBE": 0.08, "ωB97M-V on a cluster": 0.05}, {"member": "OtBu", "r²SCAN+rVV10": 0.45, "HSE06-D3(BJ)": 0.55, "rev-vdW-DF2": 0.52, "RPBE": 0.97, "ωB97M-V on a cluster": 0.55}], "agreement": {"margin": 0.03, "all methods but RPBE and ωB97M-V on a cluster": {"on_each_member's_sign": {"agree": 5, "disagree": 0, "too_close_to_tell": 1}, "on_each_pair's_order": {"agree": 15, "disagree": 0}}, "all methods": {"on_each_member's_sign": {"agree": 5, "disagree": 0, "too_close_to_tell": 1}, "on_each_pair's_order": {"agree": 11, "disagree": 3, "too_close_to_tell": 1}}, "HSE06-D3(BJ) against r²SCAN+rVV10": {"on_each_member's_sign": {"agree": 5, "disagree": 0, "too_close_to_tell": 1}, "on_each_pair's_order": {"agree": 15, "disagree": 0}, "mean_difference": 0.0633, "mean_absolute_difference_as_percent_of_the_mean_size": 14.3, "mean_absolute_difference_in_changes_between_members_as_percent_of_their_mean_size": 26.5}, "rev-vdW-DF2 against r²SCAN+rVV10": {"on_each_member's_sign": {"agree": 5, "disagree": 0, "too_close_to_tell": 1}, "on_each_pair's_order": {"agree": 15, "disagree": 0}, "mean_difference": -0.005, "mean_absolute_difference_as_percent_of_the_mean_size": 13.9, "mean_absolute_difference_in_changes_between_members_as_percent_of_their_mean_size": 25.3}, "RPBE against r²SCAN+rVV10": {"on_each_member's_sign": {"agree": 5, "disagree": 0, "too_close_to_tell": 1}, "on_each_pair's_order": {"agree": 11, "disagree": 3, "too_close_to_tell": 1}, "mean_difference": 0.265, "mean_absolute_difference_as_percent_of_the_mean_size": 56.8, "mean_absolute_difference_in_changes_between_members_as_percent_of_their_mean_size": 67.1}, "ωB97M-V on a cluster against r²SCAN+rVV10": {"on_each_member's_sign": {"agree": 5, "disagree": 0, "too_close_to_tell": 1}, "on_each_pair's_order": {"agree": 14, "disagree": 0, "too_close_to_tell": 1}, "mean_difference": 0.085, "mean_absolute_difference_as_percent_of_the_mean_size": 18.2, "mean_absolute_difference_in_changes_between_members_as_percent_of_their_mean_size": 12.2}}}, {"quantity": "the largest rise on the whole way from the reactants to the products, any desorption included, in eV", "methods_and_checks": ["Plane-wave PAW DFT on slabs in VASP 6.6.1, with no zero-point terms. A learned potential proposed the structures, r²SCAN+rVV10 converged them, and any other method is a single point on those. This sort of step missed our check against measurements. Against 4 measured apparent activation energies, of silanes with silica's OH and of water with Al–CH₃, with zero-point terms added, r²SCAN+rVV10 was off by 0.27 eV on average (31% of their mean size), and too low in 2. On the same structures the error was 0.26 eV (30%) in HSE06-D3(BJ), 0.28 eV (33%) in rev-vdW-DF2, 0.48 eV (56%) in RPBE. Of 5 differences over 0.3 eV between those cases, r²SCAN+rVV10 had the right sign in 3, and was off by 0.45 eV (55%) on average. One reference was measured in supercritical CO₂, and one is our slope through two measured rates. No barrier of a metal precursor, or on a nitride, was checked. As a rough test of energies, one molecule's ligand exchanges in r²SCAN+rVV10 released this share of a whole cycle's measured heat, which includes the film's condensation: 72% for Al₂O₃. These checks, and any counts of repeated searches, are from calculations in our DFT code, another code. On our DFT code's structures for 81 cases, VASP's barriers and energies differed from that code's by a mean 0.016 eV in r²SCAN+rVV10 (1.4% of their mean size), by 0.009 eV or less in HSE06-D3(BJ) and RPBE (under 1%), and by 0.031 eV in rev-vdW-DF2 (3%). In the 38 quickest of 64 cases that were repeated whole, r²SCAN+rVV10's values differed by a median 0.013 eV (1%). But three of those searches ended with another path or site, and had values up to fourfold, or 1.5 eV, apart. RPBE has no dispersion term, so can put a state that dispersion binds, as it does a large adsorbed molecule, far too high. The methods' agreement is therefore also counted without it. A value “on a cluster” is a hybrid's on the slab, corrected to the named method on a cluster that is cut from it, and so isn't independent of that hybrid's."], "members": [{"member": "Br", "r²SCAN+rVV10": 0.66, "HSE06-D3(BJ)": 0.66, "rev-vdW-DF2": 0.6, "RPBE": 1.15, "ωB97M-V on a cluster": 0.75}, {"member": "F", "r²SCAN+rVV10": 1.02, "HSE06-D3(BJ)": 0.83, "rev-vdW-DF2": 0.84, "RPBE": 0.91, "ωB97M-V on a cluster": 0.93}, {"member": "I", "r²SCAN+rVV10": 0.72, "HSE06-D3(BJ)": 0.71, "rev-vdW-DF2": 0.64, "RPBE": 1.29, "ωB97M-V on a cluster": 0.78}, {"member": "NEtMe", "note": "Only a later part of the step has a saddle."}, {"member": "OEt (monomer)", "r²SCAN+rVV10": 0.8, "HSE06-D3(BJ)": 0.64, "rev-vdW-DF2": 0.7, "RPBE": 0.78, "ωB97M-V on a cluster": 0.72}, {"member": "OMe (monomer)", "r²SCAN+rVV10": 0.89, "HSE06-D3(BJ)": 0.7, "rev-vdW-DF2": 0.77, "RPBE": 0.64, "ωB97M-V on a cluster": 0.79}, {"member": "OtBu", "r²SCAN+rVV10": 0.45, "HSE06-D3(BJ)": 0.55, "rev-vdW-DF2": 0.52, "RPBE": 1.45, "ωB97M-V on a cluster": 0.55}], "agreement": {"margin": 0.03, "all methods but RPBE and ωB97M-V on a cluster": {"on_each_member's_sign": {"agree": 6, "disagree": 0}, "on_each_pair's_order": {"agree": 12, "disagree": 1, "too_close_to_tell": 2}}, "all methods": {"on_each_member's_sign": {"agree": 6, "disagree": 0}, "on_each_pair's_order": {"agree": 2, "disagree": 12, "too_close_to_tell": 1}}, "HSE06-D3(BJ) against r²SCAN+rVV10": {"on_each_member's_sign": {"agree": 6, "disagree": 0}, "on_each_pair's_order": {"agree": 12, "disagree": 1, "too_close_to_tell": 2}, "mean_difference": -0.075, "mean_absolute_difference_as_percent_of_the_mean_size": 14.3, "mean_absolute_difference_in_changes_between_members_as_percent_of_their_mean_size": 59.9}, "rev-vdW-DF2 against r²SCAN+rVV10": {"on_each_member's_sign": {"agree": 6, "disagree": 0}, "on_each_pair's_order": {"agree": 15, "disagree": 0}, "mean_difference": -0.0783, "mean_absolute_difference_as_percent_of_the_mean_size": 13.4, "mean_absolute_difference_in_changes_between_members_as_percent_of_their_mean_size": 40.1}, "RPBE against r²SCAN+rVV10": {"on_each_member's_sign": {"agree": 6, "disagree": 0}, "on_each_pair's_order": {"agree": 3, "disagree": 12}, "mean_difference": 0.28, "mean_absolute_difference_as_percent_of_the_mean_size": 53.7, "mean_absolute_difference_in_changes_between_members_as_percent_of_their_mean_size": 243.1}, "ωB97M-V on a cluster against r²SCAN+rVV10": {"on_each_member's_sign": {"agree": 6, "disagree": 0}, "on_each_pair's_order": {"agree": 11, "disagree": 1, "too_close_to_tell": 3}, "mean_difference": -0.00333, "mean_absolute_difference_as_percent_of_the_mean_size": 11.5, "mean_absolute_difference_in_changes_between_members_as_percent_of_their_mean_size": 46.4}}}, {"quantity": "the saddle's energy from the gas, in eV", "methods_and_checks": ["Plane-wave PAW DFT on slabs in VASP 6.6.1, with no zero-point terms. A learned potential proposed the structures, r²SCAN+rVV10 converged them, and any other method is a single point on those. This sort of step missed our check against measurements. Against 4 measured apparent activation energies, of silanes with silica's OH and of water with Al–CH₃, with zero-point terms added, r²SCAN+rVV10 was off by 0.27 eV on average (31% of their mean size), and too low in 2. On the same structures the error was 0.26 eV (30%) in HSE06-D3(BJ), 0.28 eV (33%) in rev-vdW-DF2, 0.48 eV (56%) in RPBE. Of 5 differences over 0.3 eV between those cases, r²SCAN+rVV10 had the right sign in 3, and was off by 0.45 eV (55%) on average. One reference was measured in supercritical CO₂, and one is our slope through two measured rates. No barrier of a metal precursor, or on a nitride, was checked. As a rough test of energies, one molecule's ligand exchanges in r²SCAN+rVV10 released this share of a whole cycle's measured heat, which includes the film's condensation: 72% for Al₂O₃. These checks, and any counts of repeated searches, are from calculations in our DFT code, another code. On our DFT code's structures for 81 cases, VASP's barriers and energies differed from that code's by a mean 0.016 eV in r²SCAN+rVV10 (1.4% of their mean size), by 0.009 eV or less in HSE06-D3(BJ) and RPBE (under 1%), and by 0.031 eV in rev-vdW-DF2 (3%). In the 38 quickest of 64 cases that were repeated whole, r²SCAN+rVV10's values differed by a median 0.013 eV (1%). But three of those searches ended with another path or site, and had values up to fourfold, or 1.5 eV, apart. RPBE has no dispersion term, so can put a state that dispersion binds, as it does a large adsorbed molecule, far too high. The methods' agreement is therefore also counted without it. A value “on a cluster” is a hybrid's on the slab, corrected to the named method on a cluster that is cut from it, and so isn't independent of that hybrid's."], "members": [{"member": "Br", "r²SCAN+rVV10": -0.03, "HSE06-D3(BJ)": -0.18, "rev-vdW-DF2": 0.01, "RPBE": 1.15, "ωB97M-V on a cluster": -0.08}, {"member": "F", "r²SCAN+rVV10": -0.33, "HSE06-D3(BJ)": -0.17, "rev-vdW-DF2": -0.08, "RPBE": 0.89, "ωB97M-V on a cluster": -0.2}, {"member": "I", "r²SCAN+rVV10": 0.0, "HSE06-D3(BJ)": -0.3, "rev-vdW-DF2": 0.01, "RPBE": 1.29, "ωB97M-V on a cluster": -0.21}, {"member": "NEtMe", "note": "Only a later part of the step has a saddle."}, {"member": "OEt (monomer)", "r²SCAN+rVV10": -1.3, "HSE06-D3(BJ)": -1.15, "rev-vdW-DF2": -1.06, "RPBE": 0.78, "ωB97M-V on a cluster": -1.22}, {"member": "OMe (monomer)", "r²SCAN+rVV10": -1.15, "HSE06-D3(BJ)": -0.96, "rev-vdW-DF2": -0.91, "RPBE": 0.64, "ωB97M-V on a cluster": -1.05}, {"member": "OtBu", "r²SCAN+rVV10": -0.88, "HSE06-D3(BJ)": -0.79, "rev-vdW-DF2": -0.69, "RPBE": 1.4, "ωB97M-V on a cluster": -0.79}], "agreement": {"margin": 0.03, "all methods but RPBE and ωB97M-V on a cluster": {"on_each_member's_sign": {"agree": 4, "disagree": 0, "too_close_to_tell": 2}, "on_each_pair's_order": {"agree": 12, "disagree": 1, "too_close_to_tell": 2}}, "all methods": {"on_each_member's_sign": {"agree": 0, "disagree": 6}, "on_each_pair's_order": {"agree": 8, "disagree": 6, "too_close_to_tell": 1}}, "HSE06-D3(BJ) against r²SCAN+rVV10": {"on_each_member's_sign": {"agree": 4, "disagree": 0, "too_close_to_tell": 2}, "on_each_pair's_order": {"agree": 12, "disagree": 1, "too_close_to_tell": 2}, "mean_difference": 0.0233, "mean_absolute_difference_as_percent_of_the_mean_size": 28.2, "mean_absolute_difference_in_changes_between_members_as_percent_of_their_mean_size": 33.0}, "rev-vdW-DF2 against r²SCAN+rVV10": {"on_each_member's_sign": {"agree": 4, "disagree": 0, "too_close_to_tell": 2}, "on_each_pair's_order": {"agree": 14, "disagree": 0, "too_close_to_tell": 1}, "mean_difference": 0.162, "mean_absolute_difference_as_percent_of_the_mean_size": 26.3, "mean_absolute_difference_in_changes_between_members_as_percent_of_their_mean_size": 17.8}, "RPBE against r²SCAN+rVV10": {"on_each_member's_sign": {"agree": 0, "disagree": 4, "too_close_to_tell": 2}, "on_each_pair's_order": {"agree": 10, "disagree": 4, "too_close_to_tell": 1}, "mean_difference": 1.64, "mean_absolute_difference_as_percent_of_the_mean_size": 266.7, "mean_absolute_difference_in_changes_between_members_as_percent_of_their_mean_size": 82.4}, "ωB97M-V on a cluster against r²SCAN+rVV10": {"on_each_member's_sign": {"agree": 4, "disagree": 0, "too_close_to_tell": 2}, "on_each_pair's_order": {"agree": 13, "disagree": 0, "too_close_to_tell": 2}, "mean_difference": 0.0233, "mean_absolute_difference_as_percent_of_the_mean_size": 17.9, "mean_absolute_difference_in_changes_between_members_as_percent_of_their_mean_size": 20.7}}}, {"quantity": "the adsorption energy, in eV", "methods_and_checks": ["Plane-wave PAW DFT on slabs in VASP 6.6.1, with no zero-point terms. A learned potential proposed the structures, r²SCAN+rVV10 converged them, and any other method is a single point on those. This sort of step missed our check against measurements. Against 4 measured apparent activation energies, of silanes with silica's OH and of water with Al–CH₃, with zero-point terms added, r²SCAN+rVV10 was off by 0.27 eV on average (31% of their mean size), and too low in 2. On the same structures the error was 0.26 eV (30%) in HSE06-D3(BJ), 0.28 eV (33%) in rev-vdW-DF2, 0.48 eV (56%) in RPBE. Of 5 differences over 0.3 eV between those cases, r²SCAN+rVV10 had the right sign in 3, and was off by 0.45 eV (55%) on average. One reference was measured in supercritical CO₂, and one is our slope through two measured rates. No barrier of a metal precursor, or on a nitride, was checked. As a rough test of energies, one molecule's ligand exchanges in r²SCAN+rVV10 released this share of a whole cycle's measured heat, which includes the film's condensation: 72% for Al₂O₃. These checks, and any counts of repeated searches, are from calculations in our DFT code, another code. On our DFT code's structures for 81 cases, VASP's barriers and energies differed from that code's by a mean 0.016 eV in r²SCAN+rVV10 (1.4% of their mean size), by 0.009 eV or less in HSE06-D3(BJ) and RPBE (under 1%), and by 0.031 eV in rev-vdW-DF2 (3%). In the 38 quickest of 64 cases that were repeated whole, r²SCAN+rVV10's values differed by a median 0.013 eV (1%). But three of those searches ended with another path or site, and had values up to fourfold, or 1.5 eV, apart. RPBE has no dispersion term, so can put a state that dispersion binds, as it does a large adsorbed molecule, far too high. The methods' agreement is therefore also counted without it. A value “on a cluster” is a hybrid's on the slab, corrected to the named method on a cluster that is cut from it, and so isn't independent of that hybrid's."], "members": [{"member": "Br", "r²SCAN+rVV10": -0.69, "HSE06-D3(BJ)": -0.84, "rev-vdW-DF2": -0.58, "RPBE": 0.3, "ωB97M-V on a cluster": -0.83}, {"member": "F", "r²SCAN+rVV10": -1.09, "HSE06-D3(BJ)": -1.0, "rev-vdW-DF2": -0.78, "RPBE": -0.02, "ωB97M-V on a cluster": -1.11}, {"member": "I", "r²SCAN+rVV10": -0.72, "HSE06-D3(BJ)": -1.0, "rev-vdW-DF2": -0.62, "RPBE": 0.44, "ωB97M-V on a cluster": -0.98}, {"member": "NEtMe", "note": "Its own record lists a doubt. Its path starts with one bond already parted, for which no saddle was located. Its barrier is out of a deeper well, in which a bond has already changed.", "r²SCAN+rVV10": -1.22, "HSE06-D3(BJ)": -1.21, "rev-vdW-DF2": -1.09, "RPBE": 0.5, "ωB97M-V on a cluster": -1.16}, {"member": "OEt (monomer)", "r²SCAN+rVV10": -1.49, "HSE06-D3(BJ)": -1.54, "rev-vdW-DF2": -1.36, "RPBE": 0.05, "ωB97M-V on a cluster": -1.5}, {"member": "OMe (monomer)", "r²SCAN+rVV10": -1.17, "HSE06-D3(BJ)": -0.99, "rev-vdW-DF2": -0.92, "RPBE": 0.56, "ωB97M-V on a cluster": -1.1}, {"member": "OtBu", "r²SCAN+rVV10": -1.34, "HSE06-D3(BJ)": -1.34, "rev-vdW-DF2": -1.21, "RPBE": 0.43, "ωB97M-V on a cluster": -1.34}], "agreement": {"margin": 0.03, "all methods but RPBE and ωB97M-V on a cluster": {"on_each_member's_sign": {"agree": 7, "disagree": 0}, "on_each_pair's_order": {"agree": 17, "disagree": 0, "too_close_to_tell": 4}}, "all methods": {"on_each_member's_sign": {"agree": 0, "disagree": 6, "too_close_to_tell": 1}, "on_each_pair's_order": {"agree": 9, "disagree": 10, "too_close_to_tell": 2}}, "HSE06-D3(BJ) against r²SCAN+rVV10": {"on_each_member's_sign": {"agree": 7, "disagree": 0}, "on_each_pair's_order": {"agree": 17, "disagree": 0, "too_close_to_tell": 4}, "mean_difference": -0.0286, "mean_absolute_difference_as_percent_of_the_mean_size": 9.8, "mean_absolute_difference_in_changes_between_members_as_percent_of_their_mean_size": 50.9}, "rev-vdW-DF2 against r²SCAN+rVV10": {"on_each_member's_sign": {"agree": 7, "disagree": 0}, "on_each_pair's_order": {"agree": 20, "disagree": 0, "too_close_to_tell": 1}, "mean_difference": 0.166, "mean_absolute_difference_as_percent_of_the_mean_size": 15.0, "mean_absolute_difference_in_changes_between_members_as_percent_of_their_mean_size": 24.1}, "RPBE against r²SCAN+rVV10": {"on_each_member's_sign": {"agree": 0, "disagree": 6, "too_close_to_tell": 1}, "on_each_pair's_order": {"agree": 10, "disagree": 9, "too_close_to_tell": 2}, "mean_difference": 1.43, "mean_absolute_difference_as_percent_of_the_mean_size": 129.3, "mean_absolute_difference_in_changes_between_members_as_percent_of_their_mean_size": 111.9}, "ωB97M-V on a cluster against r²SCAN+rVV10": {"on_each_member's_sign": {"agree": 7, "disagree": 0}, "on_each_pair's_order": {"agree": 19, "disagree": 0, "too_close_to_tell": 2}, "mean_difference": -0.0429, "mean_absolute_difference_as_percent_of_the_mean_size": 7.3, "mean_absolute_difference_in_changes_between_members_as_percent_of_their_mean_size": 37.4}}}, {"quantity": "the reaction energy, in eV", "methods_and_checks": ["Plane-wave PAW DFT on slabs in VASP 6.6.1, with no zero-point terms. A learned potential proposed the structures, r²SCAN+rVV10 converged them, and any other method is a single point on those. This sort of step missed our check against measurements. Against 4 measured apparent activation energies, of silanes with silica's OH and of water with Al–CH₃, with zero-point terms added, r²SCAN+rVV10 was off by 0.27 eV on average (31% of their mean size), and too low in 2. On the same structures the error was 0.26 eV (30%) in HSE06-D3(BJ), 0.28 eV (33%) in rev-vdW-DF2, 0.48 eV (56%) in RPBE. Of 5 differences over 0.3 eV between those cases, r²SCAN+rVV10 had the right sign in 3, and was off by 0.45 eV (55%) on average. One reference was measured in supercritical CO₂, and one is our slope through two measured rates. No barrier of a metal precursor, or on a nitride, was checked. As a rough test of energies, one molecule's ligand exchanges in r²SCAN+rVV10 released this share of a whole cycle's measured heat, which includes the film's condensation: 72% for Al₂O₃. These checks, and any counts of repeated searches, are from calculations in our DFT code, another code. On our DFT code's structures for 81 cases, VASP's barriers and energies differed from that code's by a mean 0.016 eV in r²SCAN+rVV10 (1.4% of their mean size), by 0.009 eV or less in HSE06-D3(BJ) and RPBE (under 1%), and by 0.031 eV in rev-vdW-DF2 (3%). In the 38 quickest of 64 cases that were repeated whole, r²SCAN+rVV10's values differed by a median 0.013 eV (1%). But three of those searches ended with another path or site, and had values up to fourfold, or 1.5 eV, apart. RPBE has no dispersion term, so can put a state that dispersion binds, as it does a large adsorbed molecule, far too high. The methods' agreement is therefore also counted without it. A value “on a cluster” is a hybrid's on the slab, corrected to the named method on a cluster that is cut from it, and so isn't independent of that hybrid's."], "members": [{"member": "Br", "r²SCAN+rVV10": -0.24, "HSE06-D3(BJ)": -0.44, "rev-vdW-DF2": -0.21, "RPBE": 0.21, "ωB97M-V on a cluster": -0.52}, {"member": "F", "r²SCAN+rVV10": -0.18, "HSE06-D3(BJ)": -0.25, "rev-vdW-DF2": -0.03, "RPBE": 0.44}, {"member": "I", "r²SCAN+rVV10": -0.4, "HSE06-D3(BJ)": -0.64, "rev-vdW-DF2": -0.37, "RPBE": 0.2}, {"member": "NEtMe", "note": "Its own record lists a doubt. Its barrier is out of a deeper well, in which a bond has already changed.", "r²SCAN+rVV10": -1.84, "HSE06-D3(BJ)": -1.93, "rev-vdW-DF2": -1.69, "RPBE": -0.66}, {"member": "OEt (monomer)", "r²SCAN+rVV10": -1.12, "HSE06-D3(BJ)": -1.25, "rev-vdW-DF2": -1.0, "RPBE": -0.06}, {"member": "OMe (monomer)", "r²SCAN+rVV10": -0.91, "HSE06-D3(BJ)": -0.95, "rev-vdW-DF2": -0.77, "RPBE": -0.02}, {"member": "OtBu", "note": "In RPBE another of its products lies lower.", "r²SCAN+rVV10": -1.19, "HSE06-D3(BJ)": -1.29, "rev-vdW-DF2": -1.07, "RPBE": 0.01}], "agreement": {"margin": 0.03, "all methods but RPBE and ωB97M-V on a cluster": {"on_each_member's_sign": {"agree": 6, "disagree": 0, "too_close_to_tell": 1}, "on_each_pair's_order": {"agree": 21, "disagree": 0}}, "all methods": {"on_each_member's_sign": {"agree": 2, "disagree": 3, "too_close_to_tell": 2}, "on_each_pair's_order": {"agree": 18, "disagree": 1, "too_close_to_tell": 2}}, "HSE06-D3(BJ) against r²SCAN+rVV10": {"on_each_member's_sign": {"agree": 7, "disagree": 0}, "on_each_pair's_order": {"agree": 21, "disagree": 0}, "mean_difference": -0.124, "mean_absolute_difference_as_percent_of_the_mean_size": 14.8, "mean_absolute_difference_in_changes_between_members_as_percent_of_their_mean_size": 11.8}, "rev-vdW-DF2 against r²SCAN+rVV10": {"on_each_member's_sign": {"agree": 6, "disagree": 0, "too_close_to_tell": 1}, "on_each_pair's_order": {"agree": 21, "disagree": 0}, "mean_difference": 0.106, "mean_absolute_difference_as_percent_of_the_mean_size": 12.6, "mean_absolute_difference_in_changes_between_members_as_percent_of_their_mean_size": 8.2}, "RPBE against r²SCAN+rVV10": {"on_each_member's_sign": {"agree": 2, "disagree": 3, "too_close_to_tell": 2}, "on_each_pair's_order": {"agree": 18, "disagree": 1, "too_close_to_tell": 2}, "mean_difference": 0.857, "mean_absolute_difference_as_percent_of_the_mean_size": 102.0, "mean_absolute_difference_in_changes_between_members_as_percent_of_their_mean_size": 50.7}}}]}